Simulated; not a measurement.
{"formula": "C30H22Cl2N2O4Pt", "space_group": "P-1", "property": "refractive index and optical absorption", "method": {"name": "r²SCAN+rVV10 by independent particles, moved to HSE06's gap, without excitons, local fields, phonons or spin–orbit coupling", "program": "dft", "known_error": "In our tests on three crystals of molecules or rare-gas atoms the refractive index was 6 to 9% too high, partly because their relaxed cells are denser than the measured ones."}, "notes": ["If p, d or f levels of Pt form a band edge, spin–orbit coupling mixes them, which can brighten a weak or forbidden transition, though not one that parity forbids, and can shrink the spread between polarisations.", "If this gap lies between the filled and the empty d levels of Pt, excitations within that shell can absorb light far below it.", "The onsets rest on HSE06's gap, which is too narrow in such crystals, and leave out excitons, which lower a real edge and so take back much of that error, or reverse it. In our two tests, that gap lay 0.3 and 0.4 eV above the measured edge of absorption.", "Coordinates of k are in the reciprocal axes of the conventional cell.", "The remaining notes are on the crystal's structure and ground state.", "In a crystal of molecules, the gap in r²SCAN+rVV10 was typically 35 to 45% narrower than by G₀W₀ in our tests.", "With spin–orbit coupling a gap in r²SCAN+rVV10 is usually too narrow, so it needn't be nearer the real one than the gap without."], "caution": "Some of these results are doubtful; see the notes after them.", "values": {"refractive_index_at_long_wavelengths": 1.84, "electronic_permittivity": 3.38, "refractive_index_at_589_nm": 1.9, "refractive_index_at_589_nm_by_polarisation": {"at 51° from c": 1.61, "at 40° from c": 1.99, "at 48° from a": 2.08}, "birefringence_at_long_wavelengths": 0.401, "birefringence_at_589_nm": 0.47, "abbe_number": 16, "onset_of_direct_absorption_at_1_per_μm_eV": 3.72, "onset_above_band_gap_eV": 0.47, "onset_of_direct_absorption_at_10_per_μm_eV": 4.04, "direct_absorption_at_589_nm_per_μm": 0, "efficiency_of_an_ideal_solar_cell_0.5_μm_thick_by_direct_absorption_percent": 0.8}, "structure": {"cell": {"a": 6.895, "b": 9.32, "c": 10.461, "alpha": 91.76, "beta": 92.65, "gamma": 77.67}, "sites": [["N", "2i", 0.1869, 0.1395, 0.9641], ["H", "2i", 0.0341, 0.5785, 0.7466], ["H", "2i", 0.1282, 0.2342, 1.0129], ["H", "2i", 0.1421, 0.9398, 0.5367], ["H", "2i", 0.1961, 0.7898, 0.1378], ["H", "2i", 0.247, 0.0344, 0.3351], ["H", "2i", 0.2905, 0.2567, 0.2167], ["H", "2i", 0.3164, 0.0908, 1.0132], ["H", "2i", 0.3382, 0.4091, 0.4619], ["H", "2i", 0.3457, 0.719, 0.635], ["H", "2i", 0.4316, 0.6435, 0.8583], ["H", "2i", 0.4799, 0.3763, 0.8974], ["Pt", "1a", 0, 0, 0], ["C", "2i", 0.059, 0.6164, 0.1974], ["C", "2i", 0.0869, 0.4659, 0.22], ["C", "2i", 0.1301, 0.2869, 0.7706], ["C", "2i", 0.2159, 0.6728, 0.154], ["C", "2i", 0.2375, 0.1714, 0.8382], ["C", "2i", 0.269, 0.3731, 0.199], ["C", "2i", 0.2776, 0.8853, 0.4919], ["C", "2i", 0.3368, 0.9394, 0.3823], ["C", "2i", 0.3712, 0.255, 0.6134], ["C", "2i", 0.3983, 0.5793, 0.135], ["C", "2i", 0.3936, 0.7595, 0.5485], ["C", "2i", 0.4258, 0.4297, 0.157], ["C", "2i", 0.4305, 0.3118, 0.5039], ["C", "2i", 0.4201, 0.0826, 0.7913], ["C", "2i", 0.4844, 0.1305, 0.6722], ["O", "2i", 0.1956, 0.3278, 0.6605], ["O", "2i", 0.4826, 0.0225, 0.148], ["Cl", "2i", 0.0843, 0.8613, 0.8169]], "relaxed_in": "r²SCAN+rVV10", "starting_structure": "a measured one from the Crystallography Open Database"}, "ground_state": {"method": "r²SCAN+rVV10", "program": "dft", "energy_above_hull_meV_per_atom": 239, "magnetic_order": "none"}, "notes_on_the_results": {"notes": ["Every transition is moved up by 1.06 eV, which makes the least direct gap 3.25 eV, as in HSE06. That is also its band gap.", "The transition across r²SCAN+rVV10's least direct gap, at the zone-boundary point k = (0, 0.5, 0), is forbidden or nearly so: its Kane energy 2|p|²/m is under 0.01 eV. The first transition at that point whose mean Kane energy is 1 eV or more lies 0.81 eV higher.", "Direct absorption that is under 1 per μm, but can still matter in a thick piece, begins at the least direct gap of 3.25 eV.", "Some polarisation reaches 1 per μm at 3.41 eV, but from 3.45 to 3.69 eV none does, and only at 3.76 eV do they all. The first polarisation lies at 27° from c and the last at 36° from b, 86° apart. In between, the strongest absorption falls back to 0.00 per μm, at 3.58 eV.", "Up to 10 eV, the mean ε₂, smoothed by 0.1 eV, has peaks of 2.6 at 4.1 eV, 4.5 at 4.7 eV, 3.9 at 6.6 eV and 3.1 at 7.3 eV.", "Spin–orbit coupling, which is left out, narrows the least direct gap by 0.20 eV, and may move the onsets by as much.", "A weaker band lies below the main absorption, and the onset at 1 per μm may be either's."]}, "run_times": {"this_property": ["HSE06 single point with band energies (61 atoms, 18 k-points, bands at 6 k-points): 79 s on 32 vCPUs (Intel Xeon).", "r²SCAN+rVV10 single point with independent-particle optics (61 atoms, 32 k-points, 263 bands, k·p interpolation between the k-points): 1.8 min on 16 vCPUs (Intel Xeon).", "r²SCAN+rVV10 single point with independent-particle optics (61 atoms, 32 k-points, 1 k-point for the optics, 86 empty bands): 36 s on 16 vCPUs (AMD EPYC).", "Together these used 81 vCPU-minutes."]}}